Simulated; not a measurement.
{"formula": "Ba3SnO", "space_group": "Pm-3m", "property": "optical response and colour of a metal", "method": {"name": "r²SCAN+rVV10", "program": "dft", "known_error": "In our tests on 21 metals, its reflectance near 633 nm missed the measured one by 4 percentage points in the median, but by 19 to 28 in copper, TiN and AuAl₂, and in an earlier test by 38 in VN."}, "notes": ["The spectrum is that of independent particles, without local fields or spin–orbit coupling. The free electrons' damping isn't calculated, but taken as 0.1 eV. The transitions between bands are smeared by 0.1 eV, and their lifetimes, which would smooth peaks and dips, are left out.", "A reflectance is a flat surface's at normal incidence, and the colour is that of its mirror reflection in daylight. They and ε are means over polarisations. The film is free-standing and has that mean ε, and the sunlight is AM1.5G. The sphere is far smaller than the wavelength, and a value for a range is a mean over photon energy."], "caution": "Some of these results are doubtful; see the notes after them.", "structure": {"cell": {"a": 5.436}, "sites": [["Ba", "3c", 0, 0.5, 0.5], ["Sn", "1a", 0, 0, 0], ["O", "1b", 0.5, 0.5, 0.5]], "relaxed_in": "r²SCAN+rVV10", "starting_structure": "a measured one from the Crystallography Open Database"}, "values": {"unscreened_plasma_energy_of_free_electrons_eV": null, "lowest_plasmon_eV": null, "interband_onset_eV": null, "reflectance_percent": {"450 nm": 32, "550 nm": 39, "633 nm": 40, "650 nm": 39}, "permittivity_at_633_nm": {"ε1": 7.0, "ε2": 12}, "interband_ε2": {"0.5 eV": 13, "0.75 eV": 12, "1 eV": 11, "1.25 eV": 10, "1.5 eV": 10, "2 eV": 12, "3 eV": 6.9, "5 eV": 4.5}, "colour_CIELAB": {"L*": 69, "a*": -2, "b*": 8, "C*": 8}, "sunlight_absorbed_by_an_opaque_piece_percent": 62, "daylight_through_a_10_nm_film_percent": 38, "absorption_of_a_small_sphere_in_water_um2_per_um3": {"400 to 700 nm": 19, "700 to 1350 nm": 5.5}, "mean_interband_ε2_from_800_to_2500_nm": 11}, "ground_state": {"method": "r²SCAN+rVV10", "program": "dft", "energy_above_hull_meV_per_atom": 0, "magnetic_order": "none"}, "notes_on_the_results": {"notes": ["In this method it is a semimetal, whose few free carriers depend on how the Fermi level is smeared. Their plasma energy comes out about 0.5 eV, which is too rough to count as a value, and the plasmon gets none either.", "Up to 8 eV, the mean ε₂ of the transitions between bands has local peaks of 13 at 2.0 eV, 9.8 at 3.5 eV and 7.6 at 4.6 eV. It is already over 1 at 0.3 eV, the lowest energy that is looked at, so no onset is given.", "Between 0.5 and 5 eV, a small sphere of it in water absorbs with its most prominent peak at 4.25 eV, where its cross-section for each volume is 60 μm² per μm³ and ε is −0.26 + 5.7i. By 5 eV that cross-section has risen further, to 113. The sphere's plasmon needs ε₁ near −3.5 and a small ε₂.", "The remaining notes are on the crystal's structure and ground state.", "The ground state's bands, in r²SCAN+rVV10, touch or overlap only slightly, and that functional can close a real gap."]}, "run_times": {"this_property": ["r²SCAN+rVV10 single point with independent-particle optics (5 atoms, 500 k-points, 59 empty bands): 3.7 min on 4 vCPUs (AMD EPYC)."]}}